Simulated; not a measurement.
{"formula": "Ag2Au3", "space_group": "I4/mmm", "property": "phonon-limited electrical resistivity", "method": {"name": "Harmonic phonons and their coupling to the electrons by linear response in r²SCAN, without spin–orbit coupling, and then the Boltzmann equation, whose result our own script scales to the converged plasma energy", "program": "dft", "known_error": "In our tests it gave 0.35 to 1.6 times the measured resistivities of 37 compounds, and typically 0.85 times."}, "notes": ["Ag and Au are ordered here on sites with like surroundings, over which a real sample may mix them at random. The resistivity is the ordered model's. Scattering by disorder is left out, and can far outweigh the phonons', so the disordered alloy's may be many times higher.", "The mesh of phonons stands for a supercell 14 Å wide. The electrons' smearing of 0.4 eV, with which the phonons were calculated, can hide a weak charge-density wave. For the sums over the Fermi surface, the phonons and their coupling were interpolated onto a much denser mesh.", "The resistivity that is given without an axis is the inverse of the conductivity's mean over directions, the mean free path is a mean too, and the plasma energy a root mean square.", "Spin–orbit coupling is left out, which may matter with Au.", "In our tests on 20 superconductors, λ in r²SCAN was typically 1.5 times the value inferred from experiment."], "caution": "Some of these results are doubtful; see the notes after them.", "values": {"resistivity_300K_microohm_cm": 3.1, "resistivity_by_axis_300K_microohm_cm": {"a": 2.8, "c": 4.2}, "resistivity_rise_300K_percent_per_K": 0.34, "resistivity_77K_microohm_cm": 0.66, "resistivity_of_8nm_wire_along_best_of_three_axes_300K_microohm_cm": 11, "current_weighted_mean_free_path_300K_nm": 32, "drude_lifetime_300K_fs": 22, "electronic_thermal_conductivity_by_wiedemann_franz_300K_W_per_m_K": 240, "plasma_energy_eV": 8.5, "plasma_energy_by_axis_eV": {"a": 8.9, "c": 7.5}, "root_mean_square_fermi_speed_1e6_m_per_s": 1.36, "states_of_both_spins_at_fermi_level_per_eV_per_atom": 0.26, "electron_phonon_coupling_lambda": 0.2, "transport_electron_phonon_coupling": 0.19, "phonon_energy_below_which_half_of_the_transport_coupling_lies_meV": 9.3, "phonon_energy_below_which_half_of_the_resistivity_at_77K_lies_meV": 9.1}, "structure": {"cell": {"a": 2.894, "c": 20.769}, "sites": [["Ag", "4e", 0, 0, 0.4], ["Au", "2a", 0, 0, 0], ["Au", "4e", 0, 0, 0.1991]], "relaxed_in": "r²SCAN", "starting_structure": "a calculated one from the Alexandria database"}, "ground_state": {"method": "r²SCAN", "program": "dft", "energy_above_hull_meV_per_atom": 6, "magnetic_order": "none"}, "notes_on_the_results": {"notes": ["In μΩ cm, the resistivity is 1207 times the transport coupling, λ_tr, over the square of the plasma energy in eV, times 0.99 for how fully 300 K excites the phonons, and times 0.98 for the rest: the current favours the states that scatter least, and the bands change within kT of the Fermi level. The rise with temperature and the value at 77 K are by Ziman's formula, which at 77 K lay 10 to 80% above the full Boltzmann equation in our tests.", "The wire is a square one along a, the best of three directions at right angles, whose walls scatter every electron diffusely. Wires in other directions may differ: in our two tests on cubic metals, they gave up to 7% more in NiAl, and about twice as much in ReO₃.", "The mean free path isn't scaled to the converged plasma energy, and its convergence with the mesh for the Fermi surface wasn't checked. With an eighth of the points on the mesh for the Fermi surface, the resistivity comes out 2% higher, and the wire's differs by under 1%. The full mesh's density of states is within 3% of the converged one. The phonons' own mesh wasn't refined. The phonons were calculated directly at none of the wavevectors that would double the primitive cell, so an instability there could be missed.", "The remaining notes are on the crystal's structure and ground state.", "Another structure of this formula, one from OQMD in space group P4/m, lies 6 meV per atom below the crystal."]}, "run_times": {"this_property": ["r²SCAN single point, 2 runs (5 atoms): 6 s (128 k-points) and 18 s (1,152 k-points) on 4 vCPUs (Intel Xeon).", "r²SCAN relaxation (5 atoms, 484 k-points, 3 steps): 15 s on 4 vCPUs (Intel Xeon).", "r²SCAN DFPT electron–phonon coupling with its ground state, Boltzmann resistivity and Eliashberg equations (5 atoms, 200 k-points, 25-point q-mesh, 5,400-point fine k- and q-mesh): 36 min on 16 vCPUs (Intel Xeon).", "Together these used 9.8 vCPU-hours."]}}